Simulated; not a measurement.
{"formula": "NiIr2Zn4", "space_group": "I4/mmm", "property": "Bader charges", "method": {"name": "r²SCAN, with Bader's analysis of the density", "program": "our DFT code", "known_error": "In our tests on over 100 crystals, our DFT code's and VASP's mean charges of an element differed by 0.01 e in the median, and by about 0.3 e at most, in perchlorates, where our DFT code's match a calculation with all the electrons."}, "notes": ["A Bader charge is not an oxidation state: in a salt it's usually smaller, and in an alloy it also counts how the atoms share the space.", "Our own script averages the atoms' charges, and gives any maximum of the density on a bond between two like atoms of a non-metal or metalloid to those atoms.", "Electrons between the atoms, as in an electride, count as an atom's unless the density has a maximum there.", "The values leave out spin–orbit coupling."], "values": {"mean_charges_e": {"Ni": -0.1, "Ir": -0.88, "Zn": 0.46}, "mean_basin_volumes_Å3": {"Ni": 12.9, "Ir": 19.7, "Zn": 12.1}}, "structure": {"cell": {"a": 5.802, "c": 5.967}, "sites": [["Ni", "2a", 0, 0, 0], ["Ir", "4c", 0, 0.5, 0], ["Zn", "8f", 0.25, 0.25, 0.25]], "relaxed_in": "r²SCAN", "starting_structure": "a calculated one from the Alexandria database"}, "ground_state": {"method": "r²SCAN", "program": "our DFT code", "energy_above_hull_meV_per_atom": 27, "magnetic_order": "none"}, "run_times": {"this_property": ["Our DFT code, r²SCAN single point with Bader charges (7 atoms, 864 k-points): 19 s on 4 vCPUs (AMD EPYC)."]}}